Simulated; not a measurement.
{"formula": "ZnS", "space_group": "R3m", "property": "orbital make-up of the electronic states", "method": {"name": "r²SCAN, with Löwdin's projections of the states", "program": "our DFT code", "known_error": "In our tests on 61 crystals, our DFT code and VASP agreed within 0.05 eV on a centre and 1 point on a share nine times in ten, but another choice of orbitals often changes a share by 10 to 60% of itself, and typically moves a centre by 0.1 eV, or by 0.3 for an early metal's d and 0.7 for a metal's p."}, "notes": ["Our DFT code projects the states on free atoms' orbitals, made orthogonal by Löwdin's method, and our own script averages over energy, so counts and shares are approximate.", "A shell's centre is the mean energy of the middle 80% of its filled states, over all its element's atoms, and its marks are the means around their 10% and 90% points. Its count includes its share of the bonds, so a formally empty shell has one too.", "In our tests against measurement (in arXiv:1505.05245 and arXiv:2007.11150), r²SCAN put the d states of Zn and Cd 1.6 to 3.2 eV too high.", "Energies are from the valence-band top, and states are counted down to −17 eV. A shell may have gaps between its marks, so its centre is a mean and needn't be a level. Weight in a distant band can pull a mark far out, and the centre too.", "The shares of the highest filled and the lowest empty state are means over any states that are degenerate with them. Those within 0.3 eV can differ, since a flatter band nearby can outweigh that state.", "The remaining notes are on the crystal's structure and ground state.", "A crystal with this formula and space group has been made, but this one began from another, predicted structure, and needn't have the same arrangement of atoms.", "The gap in r²SCAN is typically 20 to 30% too narrow, by our tests."], "caution": "Some of these results are doubtful; see the notes after them.", "values": {"filled_shells": {"Zn 3d": {"electrons_per_atom": 10.0, "centre_eV": -6.13, "lower_mark_eV": -6.5, "upper_mark_eV": -5.2}, "S 3p": {"electrons_per_atom": 5.2, "centre_eV": -2.63, "lower_mark_eV": -5.8, "upper_mark_eV": -0.9}}, "shares_within_0.3_eV_of_the_valence_band_top_percent": {"S 3p": 88, "Zn 3d": 10, "the rest": 2}, "shares_within_0.3_eV_of_the_conduction_band_bottom_percent": {"S 3p": 5, "the rest": 95}, "shares_of_the_highest_filled_state_percent": {"S 3p": 89, "Zn 3d": 10, "the rest": 1}, "shares_of_the_lowest_empty_state_percent": {"the rest": 100}}, "structure": {"cell": {"a": 3.809, "c": 46.738}, "sites": [["Zn", "3a", 0, 0, 0], ["Zn", "3a", 0, 0, 0.1334], ["Zn", "3a", 0, 0, 0.2668], ["Zn", "3a", 0, 0, 0.5334], ["Zn", "3a", 0, 0, 0.7334], ["S", "3a", 0, 0, 0.0499], ["S", "3a", 0, 0, 0.1833], ["S", "3a", 0, 0, 0.3167], ["S", "3a", 0, 0, 0.5834], ["S", "3a", 0, 0, 0.7834]], "relaxed_in": "r²SCAN", "starting_structure": "a calculated one from the Materials Project"}, "ground_state": {"method": "r²SCAN", "program": "our DFT code", "energy_above_hull_meV_per_atom": 0, "magnetic_order": "none"}, "notes_on_the_results": {"notes": ["The rest of the states lies in shells that aren't named, such as most elements' outer s, or in no orbital, as between the atoms. At the conduction-band bottom it is so large that the named shells are a poor description. Most metals' empty p shells aren't projected on, so their neighbours' counts and shares take in part of that weight."]}, "run_times": {"this_property": ["Our DFT code, r²SCAN single point with density of states (10 atoms, 8×8×8 k-mesh, 17×17×17 k-mesh for the density of states): 61 s on 16 vCPUs (Intel Xeon)."]}}